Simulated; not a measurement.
{"formula": "BeI2", "space_group": "I4_1/acd", "property": "relaxed structure and ground state", "method": {"name": "RPBE", "program": "dft", "in_general": "The crystal is relaxed with density functional theory in a plane-wave PAW code, using RPBE, a GGA functional, with spin. DFT starts from a learned potential's guess (PET-MAD or PET-OMat) where that lies near the starting structure, and from the starting structure too where the guess goes far. A few collinear magnetic orders are tried wherever a moment survives, and the relaxation keeps the starting symmetry unless such an order lowers it. All this is at 0 K, for perfectly ordered crystals, without zero-point energy, spin–orbit coupling, a Hubbard U or long-range dispersion forces.", "caveats": ["Spin–orbit coupling, which is left out, may narrow this gap. In our tests on 207 iodides, pooled over methods from PBE and r²SCAN to hybrids and G₀W₀, it took 0.2 eV off the gap in the median, and up to 0.5."]}, "values": {"volume_Å3_per_atom": 44.35, "density_g_per_cm3": 3.28, "formation_energy_eV_per_atom": -0.584, "band_gap_eV": 4.14, "least_direct_gap_eV": 4.14, "magnetic_order": "none"}, "structure": {"origin_choice": 2, "cell": {"a": 14.047, "c": 21.576}, "sites": [["Be", "32g", 0.0599, 0.1261, 0.3116], ["I", "16d", 0, 0.25, 0.0079], ["I", "16e", 0.1403, 0, 0.25], ["I", "32g", 0.0647, 0.0569, 0.8752]], "relaxed_in": "RPBE", "starting_structure": "a measured one from the Crystallography Open Database", "before_relaxation": {"space_group": "I4_1/acd", "origin_choice": 2, "cell": {"a": 12.19, "c": 21.325}, "sites": [["Be", "32g", 0.094, 0.127, 0.3118], ["I", "16d", 0, 0.25, 0.0073], ["I", "16e", 0.2057, 0, 0.25], ["I", "32g", 0.0277, 0.0202, 0.8757]]}}, "measured": ["Measured at an unlisted temperature: a = 12.190 Å and c = 21.325 Å (Zhurnal Neorganicheskoi Khimii 45, 1619, 2000; COD 1526855). The relaxed volume is 34.4% larger. In the measured cell, the relaxed fractional coordinates put the farthest atom 0.80 Å from its measured place."], "notes_on_the_results": {"notes": ["Relaxed BeI₂: space group I4_1/acd, 48 atoms in the primitive cell, 44.35 Å³ per atom, 3.28 g/cm³", "Neighbours: Be has 4 I at 2.43 to 2.49 Å [BeI₄ tetrahedron, angles 101 to 113°]. I1 has 2 Be at 2.45 Å (104° apart). I2 has 2 Be at 2.49 Å (126° apart). I3 has 2 Be at 2.43 and 2.46 Å (105° apart). The shortest Be–Be distance is 3.87 Å.", "DFT ends in this structure from a learned potential's guess, which lay near the starting structure.", "Formation energy: −0.584 eV per atom, from hcp Be (space group P6_3/mmc) and solid I₂ (space group Cmce).", "Magnetism: no moments survive from a start with parallel spins.", "Band gap (RPBE): 4.14 eV, direct, at Γ. Spin–orbit coupling, which is left out, may narrow this gap. In our tests on 207 iodides, pooled over methods from PBE and r²SCAN to hybrids and G₀W₀, it took 0.2 eV off the gap in the median, and up to 0.5."]}, "run_times": {"this_calculation": ["The learned potential PET-MAD, first guess at the structure, which DFT may not use (48 atoms): 15 s on 4 vCPUs (AMD EPYC).", "RPBE single point (48 atoms, 2×2×2 k-mesh, spin-polarised): 1.8 min on 4 vCPUs (Intel Xeon).", "RPBE relaxation, 3 runs (48 atoms): from 15 s (3×3×3 k-mesh, 2 steps) to 30 s (2×2×2 k-mesh, 7 steps) on 16 vCPUs (AMD EPYC), summing to 70 s.", "RPBE single point with band energies, 2 runs (48 atoms, 2×2×2 k-mesh): 16 s (bands at 3 k-points) and 83 s (bands at 25 k-points) on 16 vCPUs.", "Together these used 53 vCPU-minutes."]}}